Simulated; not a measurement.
{"formula": "Pr2GeI2", "space_group": "P-3m1", "property": "refractive index and optical absorption", "method": {"name": "r²SCAN+rVV10 by independent particles, moved to HSE06's gap, without excitons, local fields, phonons or spin–orbit coupling", "program": "our DFT code", "known_error": "We have no test with 4f electrons held in the core, and in our tests on 54 other crystals with direct gaps over 1.2 eV, it missed the refractive index measured below the gap by 3% on average."}, "notes": ["Local fields would lower the index and the absorption most for light polarised perpendicular to its layers. In our tests on four layered semiconductors, that index less the one within the layers was 0.2 to 0.6 too high, so a large birefringence may be half the real one, and a small one many times too small or of the wrong sign. If p, d or f levels of I form a band edge, spin–orbit coupling mixes them, which can shrink the spread between polarisations. The 4f electrons of Pr are held in the core, so every transition from or to them is missing, and the real crystal can absorb light below these onsets.", "The remaining notes are on the crystal's structure and ground state.", "Pr is calculated as trivalent, with its 4f electrons held in the core, so their moment and levels are left out. Its PAW file is pslibrary's, regenerated with an added f projector that was set by agreement with VASP."], "caution": "Some of these results are doubtful; see the notes after them.", "values": {"refractive_index_at_long_wavelengths": 3.68, "electronic_permittivity": 13.6, "refractive_index_at_589_nm": 2.09, "refractive_index_at_589_nm_by_polarisation": {"across c": 1.67, "along c": 2.92}, "birefringence_at_long_wavelengths": 1.135, "birefringence_at_589_nm": 1.251, "abbe_number": null, "onset_of_direct_absorption_at_1_per_μm_eV": 0.68, "onset_above_band_gap_eV": 0.26, "onset_of_direct_absorption_at_10_per_μm_eV": 0.72, "direct_absorption_at_589_nm_per_μm": 30, "efficiency_of_an_ideal_solar_cell_0.5_μm_thick_by_direct_absorption_percent": 9.5}, "structure": {"cell": {"a": 4.386, "c": 10.839}, "sites": [["Pr", "2d", "1/3", "2/3", 0.1527], ["Ge", "1a", 0, 0, 0], ["I", "2d", "1/3", "2/3", 0.6577]], "relaxed_in": "r²SCAN+rVV10", "starting_structure": "a calculated one, made by putting other elements into a structure from the Materials Project or the Crystallography Open Database and relaxing it with the learned potential PET-OMat"}, "ground_state": {"method": "r²SCAN+rVV10", "program": "our DFT code", "energy_above_hull_meV_per_atom": 0, "magnetic_order_without_4f_moments": "none"}, "notes_on_the_results": {"notes": ["Every transition is moved up by 0.20 eV, which makes the least direct gap 0.68 eV, as in HSE06. The band gap in HSE06 is 0.42 eV, and without phonons nothing is absorbed between the two.", "The transition across r²SCAN+rVV10's least direct gap, at M, is allowed: its Kane energy 2|p|²/m is 1.18 eV, as a mean over polarisations (1.8 across c and 0.00 along c).", "Some polarisation reaches 1 per μm at 0.68 eV, and at 1.06 eV all of them do, a spread of 0.38 eV. By axis, it is first reached at 0.68 eV across c and 1.06 eV along c.", "Up to 8 eV, the mean ε₂, smoothed by 0.1 eV, has peaks of 14 at 0.8 eV, 7.2 at 1.9 eV, 8.5 at 4.1 eV and 10 at 5.9 eV.", "Light of 589 nm lies above the direct gap, so the index there is the real part of a complex one, which we haven't tested and which can change fast with the wavelength. The mean index doesn't rise from 656 nm to 486, where it is 2.91 and 2.21, so it has no Abbe number.", "Sunlight (AM1.5G) offers 66.8 mA/cm² above the band gap of 0.42 eV, of which a film 500 nm thick on a mirror, with no reflection at its front, absorbs 61.1 by direct transitions. With only the radiative loss of a perfect absorber with that gap, a film's efficiency would be 9.5%.", "Where absorption is strong near so narrow a direct gap, a small error in that gap changes the index greatly, even at long wavelengths. So the index, the permittivity and any birefringence may be far off.", "Spin–orbit coupling, which is left out, may take much of so narrow a gap or invert it, which would make this spectrum's edge false.", "The onsets share the error of HSE06's gap. We have no test on a narrow gap among heavy atoms with 4f electrons in the core, and in our tests on 56 compounds of Tl, Pb or Bi, HSE06 without spin–orbit coupling missed the measured gap by 0.5 eV on average, and was usually too wide.", "The remaining notes are on the crystal's structure and ground state.", "A further run in VASP shows that spin–orbit coupling may open, close or invert a gap in the ground state.", "In r²SCAN+rVV10, a gap as narrow as this crystal's is often half the real one, or less."]}, "run_times": {"this_property": ["Our DFT code, HSE06 single point (5 atoms, 72 k-points): 11 s on 16 vCPUs (AMD EPYC).", "Our DFT code, HSE06 single point with band energies (5 atoms, 72 k-points, bands at 5 k-points): 34 s on 16 vCPUs (AMD EPYC).", "Our DFT code, r²SCAN+rVV10 single point with independent-particle optics (5 atoms, 243 k-points, 77 bands, k·p interpolation between the k-points): 50 s on 4 vCPUs (Intel Xeon).", "Our DFT code, r²SCAN+rVV10 single point with independent-particle optics (5 atoms, 243 k-points, 1 k-point for the optics, 18 empty bands): 32 s on 4 vCPUs (Intel Xeon).", "Together these used 17 vCPU-minutes."]}}